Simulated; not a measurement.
{"formula": "TiFe3Rh4", "space_group": "P4/mmm", "property": "optical response and colour of a metal", "method": {"name": "r²SCAN", "program": "dft", "known_error": "In our tests on 21 metals, its reflectance near 633 nm missed the measured one by 4 percentage points in the median, but by 19 to 28 in copper, TiN and AuAl₂, and in an earlier test by 38 in VN."}, "notes": ["The spectrum is that of independent particles, without local fields or spin–orbit coupling. The free electrons' damping isn't calculated, but taken as 0.1 eV. The transitions between bands are smeared by 0.1 eV, and their lifetimes, which would smooth peaks and dips, are left out.", "A reflectance is a flat surface's at normal incidence, and the colour is that of its mirror reflection in daylight. They and ε are means over polarisations. The film is free-standing and has that mean ε, and the sunlight is AM1.5G. The sphere is far smaller than the wavelength, and a value for a range is a mean over photon energy. The dip is the lowest clear local minimum from 390 to 750 nm, and its place is only rough.", "These are the figures of the magnetic order that is given, and can change much with that order. The plasma energy and colour can be far off if the moments are false.", "The lowest plasmon is taken as the first energy at which ε₁ rises through zero with an ε₂ under 2, or under 5 if that zero is sharp. The strongest peak of energy loss can lie far higher. Over 8 eV ε₁ often grazes zero, so the plasmon can be many eV wide, and another zero could have counted. Its energy hasn't been tested against measurement.", "The remaining notes are on the crystal's structure and ground state.", "r²SCAN puts the magnetic metals Cr, Fe and Co too low in energy beside many of their compounds, so one that has been made can seem unstable, most of all where that element is among its competing phases.", "r²SCAN can give a metal moments that are too large, or that the real one lacks, and can choose the wrong order."], "caution": "The crystal's structure or ground state is in some doubt; see the notes after the results.", "values": {"unscreened_plasma_energy_of_free_electrons_eV": 3.66, "least_unscreened_plasma_energy_over_polarisations_eV": 3.14, "polarisation_of_plasmon_and_onset": "across c", "lowest_plasmon_eV": 9.34, "interband_onset_eV": null, "reflectance_percent": {"450 nm": 62, "550 nm": 63, "633 nm": 60, "650 nm": 59}, "permittivity_at_633_nm": {"ε1": 17, "ε2": 39}, "dip_in_reflectance": {"wavelength_nm": 390, "reflectance_percent": 59}, "interband_ε2": {"0.5 eV": 31, "0.75 eV": 28, "1 eV": 28, "1.25 eV": 26, "1.5 eV": 29, "2 eV": 41, "3 eV": 23, "5 eV": 6.8}, "colour_CIELAB": {"L*": 83, "a*": -2, "b*": 0, "C*": 2}, "sunlight_absorbed_by_an_opaque_piece_percent": 41, "daylight_through_a_10_nm_film_percent": 10, "width_of_hyperbolic_range_eV": 0.0, "absorption_of_a_small_sphere_in_water_um2_per_um3": {"400 to 700 nm": 8.1, "700 to 1350 nm": 3.2}, "mean_interband_ε2_from_800_to_2500_nm": 28}, "structure": {"cell": {"a": 4.203, "c": 6.19}, "sites": [["Ti", "1a", 0, 0, 0], ["Fe", "1b", 0, 0, 0.5], ["Fe", "1c", 0.5, 0.5, 0], ["Fe", "1d", 0.5, 0.5, 0.5], ["Rh", "4i", 0, 0.5, 0.252]], "relaxed_in": "r²SCAN", "starting_structure": "a calculated one from the Alexandria database"}, "ground_state": {"method": "r²SCAN", "program": "dft", "energy_above_hull_meV_per_atom": 48, "magnetic_order": "ferromagnetic"}, "notes_on_the_results": {"notes": ["The free electrons' plasma energy is 3.66 eV (3.9 across c and 3.1 along c). The plasmon is given for light polarised across c, where the crystal conducts best. That polarisation's ε₁ first rises through zero at 0.78 eV, but with an ε₂ of 33 that is too damped to count as a plasmon. The lowest zero that is sharp, or has little loss, is the plasmon at 9.34 eV.", "Up to 8 eV, the mean ε₂ of the transitions between bands has a local peak of 42 at 2.1 eV. For light polarised across c, the ε₂ of the transitions between bands is already over 1 at 0.3 eV, the lowest energy that is looked at, so no onset is given. A clear window, in which it stays under 1 just above the plasmon, is looked for only where the plasmon lies under 5 eV.", "At 633 nm, depending on the polarisation, it reflects 58% across c and 63% along c, a contrast of 5 points.", "The absorption of a small sphere of it in water has no strong, clear peak between 0.5 and 5 eV, but rises to 65 μm² per μm³ by 5 eV. The sphere's plasmon needs ε₁ near −3.5 and a small ε₂.", "From 0.55 eV to 0.77 eV, ε₁ is negative for one polarisation and positive for another, and that is the widest of several such stretches. But to count as hyperbolic it has to be larger in size than ε₂ in both, and no such range is 0.05 eV wide. Within that stretch it comes nearest at 0.61 eV, where ε is −14 + 39i across c and 8.9 + 25i along c.", "The remaining notes are on the crystal's structure and ground state.", "The ground state leaves out spin–orbit coupling, which is strong on Rh, and can change or remove the moments, and with them the order and any gap."]}, "run_times": {"this_property": ["r²SCAN single point with independent-particle optics (8 atoms, 810 k-points, 405-point k-mesh for the optics, 146 bands, k·p interpolation between the k-points, spin-polarised): 3.9 min on 4 vCPUs (Intel Xeon)."]}}